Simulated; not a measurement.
{"formula": "Ca2AgAuP2", "space_group": "P-6m2", "property": "optical response and colour of a metal", "method": {"name": "r²SCAN", "program": "dft", "known_error": "In our tests on 21 metals, its reflectance near 633 nm missed the measured one by 4 percentage points in the median, but by 19 to 28 in copper, TiN and AuAl₂, and in an earlier test by 38 in VN."}, "notes": ["The spectrum is that of independent particles, without local fields or spin–orbit coupling. The free electrons' damping isn't calculated, but taken as 0.1 eV. The transitions between bands are smeared by 0.1 eV, and their lifetimes, which would smooth peaks and dips, are left out.", "A reflectance is a flat surface's at normal incidence, and the colour is that of its mirror reflection in daylight. They and ε are means over polarisations. The film is free-standing and has that mean ε, and the sunlight is AM1.5G. The sphere is far smaller than the wavelength, and a value for a range is a mean over photon energy."], "caution": "Some of these results are doubtful; see the notes after them.", "structure": {"cell": {"a": 4.29, "c": 7.837}, "sites": [["Ca", "2g", 0, 0, 0.2501], ["Ag", "1c", "1/3", "2/3", 0], ["Au", "1f", "2/3", "1/3", 0.5], ["P", "1d", "1/3", "2/3", 0.5], ["P", "1e", "2/3", "1/3", 0]], "relaxed_in": "r²SCAN", "starting_structure": "a calculated one from the Open Quantum Materials Database"}, "values": {"unscreened_plasma_energy_of_free_electrons_eV": null, "polarisation_of_plasmon_and_onset": "none, as they are those of the mean ε", "lowest_plasmon_eV": null, "interband_onset_eV": null, "reflectance_percent": {"450 nm": 46, "550 nm": 49, "633 nm": 41, "650 nm": 40}, "permittivity_at_633_nm": {"ε1": 20, "ε2": 5.3}, "interband_ε2": {"0.5 eV": 9.6, "0.75 eV": 5.0, "1 eV": 4.3, "1.25 eV": 3.8, "1.5 eV": 3.6, "2 eV": 6.2, "3 eV": 16, "5 eV": 7.4}, "colour_CIELAB": {"L*": 74, "a*": -5, "b*": 1, "C*": 5}, "sunlight_absorbed_by_an_opaque_piece_percent": 61, "daylight_through_a_10_nm_film_percent": 24, "width_of_hyperbolic_range_eV": 0.0, "absorption_of_a_small_sphere_in_water_um2_per_um3": {"400 to 700 nm": 9.1, "700 to 1350 nm": 1.7}, "mean_interband_ε2_from_800_to_2500_nm": 4.8}, "ground_state": {"method": "r²SCAN", "program": "dft", "energy_above_hull_meV_per_atom": 14, "magnetic_order": "none"}, "notes_on_the_results": {"notes": ["In this method it is a semimetal, whose few free carriers depend on how the Fermi level is smeared. Their plasma energy comes out about 0.7 eV (0.9 across c and 0.2 along c), which is too rough to count as a value, and the plasmon gets none either.", "Up to 8 eV, the mean ε₂ of the transitions between bands has a local peak of 19 at 2.4 eV. It is already over 1 at 0.3 eV, the lowest energy that is looked at, so no onset is given.", "At 633 nm, depending on the polarisation, it reflects 40% across c and 43% along c, a contrast of 3 points.", "The absorption of a small sphere of it in water has no strong, clear peak between 0.5 and 5 eV, but rises to 52 μm² per μm³ by 5 eV. The sphere's plasmon needs ε₁ near −3.5 and a small ε₂.", "From 5.87 eV to 7.77 eV, ε₁ is negative for one polarisation and positive for another, and that is the widest of several such stretches. But to count as hyperbolic it has to be larger in size than ε₂ in both, and no such range is 0.05 eV wide. Within that stretch it comes nearest at 7.10 eV, where ε is −0.99 + 3.9i across c and 0.77 + 2.9i along c."]}, "run_times": {"this_property": ["r²SCAN single point with independent-particle optics (6 atoms, 600 k-points, 82 bands, k·p interpolation between the k-points): 61 s on 4 vCPUs (AMD EPYC)."]}}